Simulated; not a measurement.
{"formula": "RbMgCl3", "space_group": "P6_3/mmc", "property": "dielectric response", "method": {"name": "r²SCAN perturbation theory for the field, and r²SCAN+rVV10 finite displacements for the vibrations, at 0 K", "program": "dft", "known_error": "In our tests against measurements, in r²SCAN, electronic permittivities of main-group and closed-shell compounds were typically 4% too high (65 crystals), and static ones under 20 were 4% off (85, mostly measured at room temperature)."}, "notes": ["The indices and the reflectance, at normal incidence, hold well below the gap and above the vibrations, and the polarisability is by Clausius and Mossotti's relation. A single permittivity is a mean over directions, and the single index and the reflectance follow from the mean electronic permittivity. The principal indices are listed lowest first, and the birefringence is their spread.", "Tensors have x along a and y in the plane of a and b, and a Born tensor is that of the atom at its site's listed position, with a row for each direction of the field. An element's sites are numbered in the structure's order.", "The listed frequencies are harmonic, at Γ and transverse, with each degenerate set given once. Stability away from Γ wasn't calculated.", "The remaining notes are on the crystal's structure and ground state.", "The gap of a halide in r²SCAN+rVV10 is typically 25 to 35% too narrow, by our tests."], "caution": "Some of these results are doubtful; see the notes after them.", "structure": {"cell": {"a": 7.036, "c": 11.773}, "sites": [["Rb", "2a", 0, 0, 0], ["Rb", "2c", "1/3", "2/3", 0.25], ["Mg", "4f", "1/3", "2/3", 0.6184], ["Cl", "6g", 0.5, 0, 0], ["Cl", "6h", 0.8274, 0.6548, 0.25]], "relaxed_in": "r²SCAN+rVV10", "starting_structure": "a calculated one from the Materials Project"}, "values": {"static_permittivity": 7.64, "electronic_permittivity": 2.66, "ionic_permittivity": 4.99, "refractive_index": 1.63, "principal_refractive_indices": [1.628, 1.628, 1.635], "birefringence": 0.007, "reflectance_below_the_gap": 0.057, "electronic_polarisability_Å3_per_formula_unit": 10.7, "static_permittivity_tensor": [[7.01, 0, 0], [0, 7.01, 0], [0, 0, 8.91]], "electronic_permittivity_tensor": [[2.65, 0, 0], [0, 2.65, 0], [0, 0, 2.67]], "born_charges_e": [{"site": "Rb1", "mean": 1.29, "tensor": [[1.32, 0, 0], [0, 1.32, 0], [0, 0, 1.25]]}, {"site": "Rb2", "mean": 1.26, "tensor": [[1.26, 0, 0], [0, 1.26, 0], [0, 0, 1.24]]}, {"site": "Mg", "mean": 2.13, "tensor": [[2.06, 0, 0], [0, 2.06, 0], [0, 0, 2.28]]}, {"site": "Cl1", "mean": -1.16, "tensor": [[-0.84, 0, 0], [0, -1.51, -0.46], [0, -0.43, -1.14]]}, {"site": "Cl2", "mean": -1.11, "tensor": [[-0.88, 0, 0], [0, -1.24, 0], [0, 0, -1.21]]}], "infrared_active_frequencies_cm-1": [44, 59, 65, 66, 74, 133, 148, 173, 207, 232, 294, 309], "permittivity_that_each_adds": [0.66, 0.05, 0.62, 0.13, 1.63, 0.14, 0.24, 0.21, 0.06, 0.39, 0.69, 0.17], "other_optical_frequencies_cm-1": [5, 30, 49, 55, 63, 65, 69, 88, 104, 105, 121, 135, 146, 149, 156, 158, 182, 209, 242, 252, 273, 279, 306, 318, 345, 375], "highest_polar_longitudinal_frequency_cm-1": 355}, "ground_state": {"method": "r²SCAN+rVV10", "program": "dft", "energy_above_hull_meV_per_atom": 0, "magnetic_order": "none"}, "notes_on_the_results": {"notes": ["Of the 4.99 that the ions add to the mean permittivity, 1.63 comes from the vibration at 74 cm⁻¹ (kinetic energy 60% Rb and 33% Cl), 0.69 from that at 294 cm⁻¹ (57% Mg and 43% Cl) and 0.66 from that at 44 cm⁻¹ (87% Rb and 11% Cl). The polar vibrations' mean frequency, weighted by what each adds and taken over inverse squares, is 76 cm⁻¹.", "The lowest optical vibration's kinetic energy is 79% Cl and 16% Rb, and the highest one's 64% Mg and 36% Cl.", "The lowest frequency is too near zero to tell whether the crystal would distort, since for such a vibration a real one under 20 cm⁻¹ can't be told from an imaginary one.", "The structure's symmetry forbids piezoelectricity."]}, "run_times": {"this_property": ["r²SCAN+rVV10 finite-difference Γ-point phonons with their ground state (20 atoms, 32 k-points): 56 s on 16 vCPUs (AMD EPYC).", "r²SCAN DFPT permittivity and Born charges with their ground state (20 atoms, 32 k-points, further k-points of its own for the field's response): 19 s on 16 vCPUs (AMD EPYC).", "Together these used 20 vCPU-minutes."]}}